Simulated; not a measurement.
{"material": "amorphous SiO₂/largely crystalline HfO₂ with an oxide layer of 75% Tc and 25% Ge", "family": "dipole layers between amorphous silica and largely crystalline hafnia", "design": {"dopant": "Ge", "codopant": "Tc", "share": 75}, "added_cations_1e14_per_cm2": {"Ge": 1.81, "Tc": 5.44}, "method": "Learned potentials made this structure. NEP89 quenched the two films, and PET-MAD relaxed them, and then, with every mass set to 25 u, melted the middle of the stack at 5000 K, held it at 3200 K for 4.5 ps, cooled it to 1400 K in 9 ps and then to 100 K, and relaxed it. r²SCAN at 500 eV (PAW, Γ point, dipole correction) then relaxed it for up to 12 steps, towards 0.12 eV/Å. Atoms tagged 0 stayed where the potentials put them, and those tagged 2 moved as one body. The undoped stacks' and crystalline oxides' values were calculated beforehand in the DFT code, with the same PAW files. A threshold shift is the vacuum step of a blank, which is the same stack with a layer of HfO₂, less this stack's. In trials with Tc alone, no chain of bonds joined the silica to the hafnia in 8 of 11 cells. The shift of such a cell is that of two separate faces with the oxide between them, and not of a bonded gate stack.", "check_against_measurements": "This method missed its check: for six elements, differences between mean shifts were 0.32 V off, where 0.25 was allowed and predicting no change gives 0.44. That supports a large change's direction, and not its size. The other quantities are unchecked. No measured shift was compared for Ge. No measured shift was compared for Tc.", "limits": "There is no silicon channel, gate metal or fixed charge, and the layer was put at the interface by hand. The potentials have no explicit long-range electrostatics. PET-MAD's energies favour large dipoles more than r²SCAN's do, so it probably exaggerates differences between layers. The slab's free faces can set its gap. The melt's height is fixed by an assumed volume for each oxide, which the added thickness mostly repeats.", "note": "This is one small glass. Its step scatters from glass to glass by 0.6 to 1.2 V, depending on the layer, so only the mean of many is a prediction. A state's shares are as the DFT code divides it among the atoms, and another division would give other shares.", "zero_of_the_shifts": "The blank only adds HfO₂ to HfO₂, which should shift nothing, yet its vacuum step lies 0.26 ± 0.05 V from that of the stack with no layer, for an unknown cause. So the zero of these shifts is unsure by about that much, and those from the blank were mostly more negative than the measured ones.", "r2SCAN": {"vacuum_step_hafnia_less_silica_eV": -0.876, "slab_gap_eV": 1.486, "highest_filled_state_shares": {"Si": 0.0, "O": 0.96, "Hf": 0.04, "Tc": 0.0, "Ge": 0.0}, "lowest_empty_state_shares": {"Si": 0.0, "O": 0.49, "Hf": 0.01, "Tc": 0.49, "Ge": 0.01}, "threshold_shift_V": -0.372, "largest_force_left_eV_per_angstrom": 1.717, "dopants": {"Ge": {"effective_coordination_number": 3.96, "oxygen_bond_angstrom": 1.753, "share_of_its_oxygens_on_Si": 0.12, "share_of_its_oxygens_on_Hf": 0.75}, "Tc": {"effective_coordination_number": 4.06, "oxygen_bond_angstrom": 1.733, "share_of_its_oxygens_on_Si": 0.04, "share_of_its_oxygens_on_Hf": 0.56}}, "Si_O_Si_bridges": 47, "oxygens_on_one_Si": 2, "O_O_bonds": 0}, "structure_from_the_learned_potentials": {"cell_angstrom": [10.5, 10.5, 31.0], "elements": "Si O O O O O O Si O Si O O Si O Si Si O O O O O O O Si O Si Si Si O Si O O Si O Si O O O Si Si O O O O O O Si Si O O O O O O Si Si O O O O O Si Si O O O O Si O Si O Si Hf O O Hf O O Hf Hf Hf O O Hf O O Hf O O O O O O Hf Hf O O Hf O O O O O O O O Hf O O Hf O O Hf Hf O O Hf O O O O O O Hf O Hf O O O Hf O O O Hf Hf Hf Hf O O O O O Hf Hf O O Tc Tc O Tc Tc Tc O O O O O O O Tc O O O O Ge O O O O O Ge O O O O O O", "tags": "111010101010111010011001010101100011111010010110000111001101001101000001211112221112221121212212111211121112221221221211222121111212212121212222111111111111111111111111111111111", "positions_angstrom": [[8.501, 3.243, 11.276], [2.92, 10.145, 11.008], [1.465, 5.252, 12.734], [4.388, 4.452, 5.896], [0.53, 8.812, 11.539], [7.135, 4.186, 5.829], [1.812, 1.962, 11.503], [8.097, 5.47, 6.205], [7.162, 2.55, 11.882], [2.338, 1.19, 5.641], [6.359, 1.366, 9.652], [5.652, 2.505, 7.274], [5.733, 7.477, 9.441], [6.999, 6.478, 9.73], [10.355, 5.431, 12.577], [0.326, 8.301, 8.266], [8.331, 8.536, 11.699], [5.387, 7.601, 7.874], [7.51, 8.94, 6.807], [6.612, 0.002, 11.992], [2.922, 5.65, 14.949], [2.685, 3.723, 7.608], [7.8, 0.941, 7.398], [0.544, 1.805, 10.439], [9.202, 10.196, 5.252], [6.181, 1.396, 11.284], [0.176, 9.542, 5.583], [2.85, 5.895, 13.347], [9.549, 5.746, 5.504], [3.206, 1.27, 10.95], [9.947, 6.481, 11.437], [5.148, 8.707, 5.612], [6.307, 1.23, 8.045], [0.181, 9.492, 7.197], [1.512, 9.535, 10.457], [3.787, 3.869, 17.062], [9.628, 8.165, 9.376], [4.473, 7.015, 10.375], [7.373, 5.124, 8.936], [5.132, 10.328, 5.868], [9.416, 4.145, 12.28], [1.743, 5.409, 5.668], [5.978, 4.854, 8.11], [9.538, 2.062, 10.9], [0.517, 6.892, 7.475], [3.364, 1.771, 9.399], [4.481, 7.029, 12.011], [0.481, 6.482, 5.901], [0.49, 7.967, 5.116], [2.345, 2.781, 5.183], [3.814, 0.568, 5.323], [6.271, 8.892, 10.02], [3.071, 7.458, 12.788], [0.625, 0.285, 9.911], [2.765, 4.144, 6.038], [6.256, 7.944, 6.543], [7.976, 4.066, 9.986], [5.79, 7.934, 12.413], [8.501, 5.274, 7.78], [4.606, 1.644, 11.657], [6.557, 0.323, 5.206], [7.849, 10.387, 6.136], [6.77, 8.957, 11.568], [1.676, 8.562, 9.168], [1.267, 0.123, 5.011], [0.919, 2.739, 9.172], [5.297, 0.058, 7.494], [2.272, 2.344, 8.354], [1.971, 1.234, 7.224], [5.749, 4.013, 6.72], [7.004, 6.656, 5.925], [9.699, 8.024, 11.008], [9.837, 2.2, 25.554], [1.271, 1.555, 17.386], [6.885, 2.205, 20.276], [0.812, 5.663, 21.878], [6.858, 0.535, 22.358], [3.44, 3.949, 25.98], [1.997, 7.448, 24.459], [4.588, 5.698, 25.547], [0.129, 5.62, 18.138], [3.128, 0.444, 18.54], [2.414, 8.676, 17.84], [9.836, 5.7, 25.562], [5.837, 5.698, 23.962], [5.879, 0.447, 25.928], [0.368, 2.235, 21.879], [9.819, 4.242, 21.774], [8.688, 7.451, 25.989], [3.751, 8.941, 20.664], [8.691, 0.456, 25.988], [0.285, 9.809, 16.995], [8.689, 3.948, 25.984], [4.586, 9.195, 25.552], [5.471, 9.306, 21.774], [0.587, 9.193, 23.977], [4.391, 0.705, 21.662], [8.075, 0.42, 20.636], [9.695, 3.97, 18.867], [0.63, 3.951, 25.927], [0.834, 6.334, 19.946], [7.057, 7.802, 22.159], [1.702, 3.859, 22.332], [3.115, 9.196, 24.165], [0.907, 4.472, 16.609], [1.674, 0.446, 22.303], [2.538, 7.597, 19.571], [8.367, 2.201, 24.165], [0.631, 0.45, 25.927], [7.253, 7.45, 24.455], [7.326, 7.827, 17.948], [3.439, 7.448, 25.979], [9.838, 9.199, 25.564], [8.22, 3.964, 20.598], [8.366, 9.202, 24.178], [3.111, 5.698, 24.163], [9.087, 9.004, 18.012], [0.594, 2.199, 23.971], [4.442, 4.011, 22.487], [8.754, 5.407, 16.764], [0.585, 5.703, 23.975], [3.118, 2.197, 24.17], [5.88, 3.955, 25.927], [5.659, 2.304, 21.873], [3.44, 0.446, 25.983], [0.275, 9.062, 21.896], [7.145, 3.774, 22.303], [6.255, 4.292, 18.425], [1.283, 1.831, 20.094], [7.254, 0.451, 24.46], [1.715, 7.501, 22.357], [8.365, 5.701, 24.174], [5.879, 7.444, 25.923], [10.274, 2.062, 18.596], [7.25, 3.951, 24.455], [2.754, 0.286, 20.531], [4.586, 2.198, 25.559], [9.004, 2.096, 16.764], [5.84, 2.204, 23.977], [5.137, 9.322, 17.082], [0.63, 7.45, 25.937], [5.84, 9.194, 23.97], [2.002, 3.948, 24.454], [2.003, 0.447, 24.456], [9.748, 7.242, 22.112], [8.116, 9.876, 16.373], [5.589, 7.803, 17.611], [1.992, 10.341, 17.203], [6.849, 1.474, 15.041], [8.406, 5.52, 15.093], [4.971, 3.199, 18.277], [8.337, 0.962, 15.602], [5.828, 5.643, 20.861], [9.367, 0.834, 14.282], [1.323, 9.242, 20.181], [2.738, 10.422, 15.716], [5.59, 1.783, 17.656], [10.126, 7.426, 17.665], [9.113, 0.412, 18.806], [4.572, 5.705, 21.961], [7.713, 4.08, 14.602], [3.142, 5.837, 20.918], [9.632, 0.232, 21.972], [4.538, 7.343, 22.556], [2.535, 5.057, 16.546], [2.293, 6.09, 17.948], [9.89, 5.91, 14.089], [8.998, 8.776, 20.178], [9.3, 2.191, 20.549], [4.329, 2.92, 19.866], [8.336, 7.352, 21.058], [6.52, 9.681, 20.182], [8.303, 5.946, 20.066], [4.289, 5.475, 12.61], [7.32, 6.757, 14.809], [5.242, 6.699, 16.386], [4.607, 7.266, 18.956]]}, "structure_after_r2SCAN": {"cell_angstrom": [10.5, 10.5, 31.0], "elements": "Si O O O O O O Si O Si O O Si O Si Si O O O O O O O Si O Si Si Si O Si O O Si O Si O O O Si Si O O O O O O Si Si O O O O O O Si Si O O O O O Si Si O O O O Si O Si O Si Hf O O Hf O O Hf Hf Hf O O Hf O O Hf O O O O O O Hf Hf O O Hf O O O O O O O O Hf O O Hf O O Hf Hf O O Hf O O O O O O Hf O Hf O O O Hf O O O Hf Hf Hf Hf O O O O O Hf Hf O O Tc Tc O Tc Tc Tc O O O O O O O Tc O O O O Ge O O O O O Ge O O O O O O", "tags": "111010101010111010011001010101100011111010010110000111001101001101000001211112221112221121212212111211121112221221221211222121111212212121212222111111111111111111111111111111111", "positions_angstrom": [[8.424, 3.354, 11.343], [2.814, 10.18, 11.047], [1.175, 5.458, 12.742], [4.388, 4.452, 5.896], [0.352, 8.819, 11.528], [7.135, 4.186, 5.829], [1.814, 2.043, 11.505], [8.097, 5.47, 6.205], [7.089, 2.598, 11.855], [2.338, 1.19, 5.641], [6.355, 1.369, 9.647], [5.652, 2.505, 7.274], [5.699, 7.474, 9.435], [6.998, 6.52, 9.708], [10.085, 5.661, 12.496], [0.326, 8.301, 8.266], [8.188, 8.483, 11.646], [5.387, 7.601, 7.874], [7.51, 8.94, 6.807], [6.589, 0.036, 11.99], [2.431, 6.376, 14.862], [2.685, 3.723, 7.608], [7.8, 0.941, 7.398], [0.528, 1.892, 10.476], [9.202, 10.196, 5.252], [6.145, 1.421, 11.268], [0.176, 9.542, 5.583], [2.52, 6.236, 13.264], [9.549, 5.746, 5.504], [3.165, 1.287, 10.96], [9.811, 6.471, 11.132], [5.148, 8.707, 5.612], [6.307, 1.23, 8.045], [0.181, 9.492, 7.197], [1.395, 9.572, 10.522], [3.331, 4.841, 17.046], [9.536, 8.266, 9.274], [4.442, 6.938, 10.326], [7.367, 5.154, 8.933], [5.132, 10.328, 5.868], [9.119, 4.366, 12.427], [1.743, 5.409, 5.668], [5.978, 4.854, 8.11], [9.589, 2.288, 11.027], [0.517, 6.892, 7.475], [3.347, 1.757, 9.402], [4.304, 7.108, 11.94], [0.481, 6.482, 5.901], [0.49, 7.967, 5.116], [2.345, 2.781, 5.183], [3.814, 0.568, 5.323], [6.143, 8.918, 10.019], [2.829, 7.671, 12.467], [0.511, 0.345, 10.019], [2.765, 4.144, 6.038], [6.256, 7.944, 6.543], [7.94, 4.105, 9.997], [5.611, 7.998, 12.386], [8.501, 5.274, 7.78], [4.577, 1.638, 11.647], [6.557, 0.323, 5.206], [7.849, 10.387, 6.136], [6.644, 8.986, 11.562], [1.611, 8.603, 9.23], [1.267, 0.123, 5.011], [0.909, 2.74, 9.153], [5.297, 0.058, 7.494], [2.272, 2.344, 8.354], [1.971, 1.234, 7.224], [5.749, 4.013, 6.72], [7.004, 6.656, 5.925], [9.554, 8.054, 10.888], [9.0, 3.365, 25.075], [0.411, 2.528, 16.899], [5.97, 3.334, 19.677], [-0.027, 6.821, 21.414], [6.078, 1.727, 21.856], [2.602, 5.114, 25.501], [1.159, 8.613, 23.98], [3.75, 6.862, 25.068], [-0.547, 6.717, 17.737], [2.347, 1.556, 18.074], [1.718, 9.723, 17.388], [8.998, 6.864, 25.083], [5.0, 6.863, 23.483], [5.042, 1.612, 25.449], [-0.498, 3.417, 21.405], [8.984, 5.406, 21.283], [7.85, 8.616, 25.51], [2.996, 10.1, 20.143], [7.853, 1.621, 25.51], [-0.415, 10.738, 16.462], [7.851, 5.113, 25.505], [3.748, 10.36, 25.073], [4.68, 10.464, 21.296], [-0.251, 10.358, 23.498], [3.571, 1.798, 21.288], [7.308, 1.544, 20.13], [8.945, 5.168, 18.497], [-0.207, 5.116, 25.448], [0.03, 7.542, 19.499], [6.256, 8.975, 21.702], [0.866, 5.018, 21.856], [2.277, 10.361, 23.686], [0.343, 5.249, 16.534], [0.85, 1.588, 21.824], [1.817, 8.735, 19.145], [7.529, 3.366, 23.686], [-0.207, 1.614, 25.448], [6.415, 8.615, 23.976], [6.603, 9.019, 17.602], [2.601, 8.612, 25.5], [9.0, 10.364, 25.085], [7.367, 5.15, 20.074], [7.528, 10.367, 23.699], [2.274, 6.863, 23.684], [8.412, 10.115, 17.563], [-0.244, 3.364, 23.492], [3.628, 5.162, 22.064], [8.158, 6.243, 16.244], [-0.252, 6.867, 23.496], [2.28, 3.362, 23.691], [5.042, 5.119, 25.448], [4.805, 3.444, 21.42], [2.602, 1.611, 25.504], [-0.514, 10.229, 21.411], [6.314, 4.874, 21.783], [5.807, 5.283, 18.164], [0.478, 3.012, 19.652], [6.416, 1.616, 23.982], [0.911, 8.674, 21.864], [7.527, 6.866, 23.695], [5.041, 8.609, 25.444], [9.543, 3.259, 18.143], [6.413, 5.116, 23.976], [1.964, 1.455, 20.076], [3.748, 3.363, 25.08], [8.162, 3.322, 16.395], [5.002, 3.369, 23.498], [4.407, 10.121, 16.315], [-0.208, 8.615, 25.458], [5.002, 10.359, 23.491], [1.164, 5.112, 23.975], [1.165, 1.612, 23.977], [8.937, 8.412, 21.678], [7.334, 11.103, 16.056], [4.944, 8.735, 17.062], [1.244, 11.378, 16.755], [6.186, 2.648, 14.489], [7.958, 6.754, 14.632], [4.57, 4.079, 18.158], [7.602, 2.145, 15.233], [5.013, 6.808, 20.434], [8.79, 1.903, 14.062], [0.556, 10.407, 19.692], [2.032, 11.521, 15.296], [5.025, 2.715, 17.303], [9.29, 8.434, 17.145], [8.496, 1.533, 18.358], [3.777, 6.869, 21.548], [6.795, 5.774, 13.89], [2.346, 6.973, 20.502], [8.829, 1.409, 21.493], [3.744, 8.532, 22.094], [1.97, 5.857, 16.458], [1.613, 7.124, 17.614], [9.547, 6.6, 13.771], [8.245, 9.947, 19.743], [8.416, 3.359, 20.063], [3.613, 3.869, 19.606], [7.539, 8.53, 20.613], [5.742, 10.835, 19.714], [7.458, 7.135, 19.629], [3.985, 5.666, 12.716], [7.439, 8.363, 14.602], [4.914, 7.463, 15.959], [3.901, 8.336, 18.405]]}, "run_times": ["melt and quench of 2 cells with the learned potential PET-MAD, 64 runs (177 atoms): 2,318 to 9,558 s each on 4 vCPUs (AMD EPYC, Intel Xeon).", "r²SCAN relaxation, 124 runs (177 atoms): 171 to 2,116 s each on 16 vCPUs (AMD EPYC, Intel Xeon).", "HSE06 single point, 3 runs (177 atoms): 938 to 993 s each on 16 vCPUs (AMD EPYC)."]}